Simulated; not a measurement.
{"formula": "Sr2ZnAl", "space_group": "Amm2", "property": "plasma frequency and Fermi velocity", "method": {"name": "r²SCAN", "program": "The DFT code and BoltzTraP2 26.3.1", "known_error": "In our tests on 28 metals, its plasma frequencies missed the measured ones by 13% in the median and were mostly too high, most of all in the magnets Fe and FeSn, at 1.7 and 2.6 times the measured."}, "notes": ["BoltzTraP2 interpolated the bands from 656 irreducible k-points. The sums over the Fermi surface are at 300 K, without spin–orbit coupling. The plasma frequency is Drude's, unscreened. All electrons are taken to have one mean free path λ, which isn't calculated. Correlations that make electrons heavier are left out."], "caution": "The crystal's structure or ground state is in some doubt; see the notes after the results.", "values": {"plasma_frequency_eV": 3.28, "rms_fermi_velocity_1e5_m_per_s": 4.29, "resistivity_times_mean_free_path_1e-16_ohm_m2": 21.1, "lowest_plasma_frequency_eV": 2.18, "highest_plasma_frequency_eV": 4.06, "resistivity_times_mean_free_path_along_best_axis_1e-16_ohm_m2": 14.2, "resistivity_times_mean_free_path_along_worst_axis_1e-16_ohm_m2": 48.0}, "structure": {"cell": {"a": 4.627, "b": 5.056, "c": 11.086}, "sites": [["Sr", "2a", 0, 0, 0], ["Sr", "2b", 0.5, 0, 0.2901], ["Zn", "2a", 0, 0, 0.692], ["Al", "2b", 0.5, 0, 0.5977]], "relaxed_in": "r²SCAN", "starting_structure": "a calculated one from the Alexandria database"}, "ground_state": {"method": "r²SCAN", "program": "dft", "energy_above_hull_meV_per_atom": 32, "magnetic_order": "none"}, "notes_on_the_results": {"notes": ["The plasma frequency is 4.06 eV along a, 3.32 along b and 2.18 along c, with a root mean square of 3.28. On their own k-mesh, these sums have 0.73 states per eV and atom at the Fermi level.", "The resistivity times λ is 14.2 × 10⁻¹⁶ Ω m² along a, 19.6 along b and 48.0 along c, with a harmonic mean of 21.1.", "The remaining notes are on the crystal's structure and ground state.", "Another structure of this formula, one from Alexandria in space group R3m, lies 20 meV per atom below the crystal."]}, "run_times": {"this_property": ["r²SCAN single point with band energies, 4 runs (4 atoms, 360 k-points): from 18 s (bands at 268 k-points) to 21 s (bands at 106 k-points) on 4 vCPUs, summing to 75 s.", "r²SCAN single point with band energies (4 atoms, 360 k-points, bands at 656 k-points): 13 s on 16 vCPUs (Intel Xeon).", "BoltzTraP2, band interpolation and Boltzmann transport, 3 runs (4 atoms, 4 bands): from 3 s (106 irreducible k-points) to 4 s (656 irreducible k-points) on 4 vCPUs (Intel Xeon), summing to 10 s.", "Together these used 9.1 vCPU-minutes."]}}